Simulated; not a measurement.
{"formula": "NaI·2H2O", "space_group": "P-1", "property": "band gap", "method": {"name": "HSE06, without phonons or spin–orbit coupling, but for the values that name the coupling", "program": "dft"}, "notes": ["HSE06's band edges were sought on its k-mesh, at points where the ground state's bands lie at or near their edges, and where its own levels pointed to a narrower gap. So a place that symmetry doesn't fix is usually taken from those bands, and is only rough.", "The change that spin–orbit coupling makes to the gap is from HSE06 made self-consistent with it.", "Coordinates of k are in the reciprocal axes of the conventional cell."], "values": {"band_gap_eV": 4.94, "gap_type": "indirect, but nearly direct", "valence_top_at": "near k = (0.27, 0.43, −0.3)", "conduction_bottom_at": "Γ", "least_direct_gap_eV": 4.96, "least_direct_gap_at": "Γ", "band_gap_with_spin_orbit_eV": 4.72, "gap_type_with_spin_orbit": "direct, or nearly so", "least_direct_gap_with_spin_orbit_eV": 4.72}, "structure": {"cell": {"a": 5.857, "b": 7.066, "c": 7.076, "alpha": 109.6, "beta": 98.53, "gamma": 114.44}, "sites": [["Na", "2i", 0.1815, 0.3588, 0.0176], ["O", "2i", 0.2172, 0.7195, 0.2126], ["O", "2i", 0.3802, 0.5133, 0.7894], ["H", "2i", 0.2049, 0.7603, 0.3552], ["H", "2i", 0.2862, 0.3893, 0.6453], ["H", "2i", 0.34, 0.6322, 0.7825], ["H", "2i", 0.3861, 0.8458, 0.2298], ["I", "2i", 0.1318, 0.8768, 0.7223]], "relaxed_in": "r²SCAN+rVV10", "starting_structure": "a measured one from the Crystallography Open Database"}, "ground_state": {"method": "r²SCAN+rVV10", "program": "dft", "energy_above_hull_meV_per_atom": 0, "band_gap_eV": 4.31, "band_gap_with_spin_orbit_eV": 4.1, "magnetic_order": "none"}, "notes_on_the_results": {"on_the_method": {"known_error": "In our tests on crystals other than halides to which it gave 4 to 6 eV, HSE06 missed 14 measured band gaps by 0.4 eV on average, nearly always too narrow, and 28 edges of absorption by as much, either way."}}, "run_times": {"this_property": ["HSE06 single point with band energies, 2 runs (16 atoms): 13 s (18 k-points, bands at 1 k-point) and 22 s (36 k-points, bands at 8 k-points) on 16 vCPUs (AMD EPYC).", "HSE06+SOC single point with band energies (16 atoms, 18 k-points, bands at 1 k-point): 68 s on 16 vCPUs (AMD EPYC).", "Together these used 27 vCPU-minutes."]}}